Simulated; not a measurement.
{"formula": "Ca3Zn3Te2O12", "space_group": "Ia-3d", "property": "elastic stiffness", "method": {"name": "r²SCAN, from the stresses under strains of about 1% with the atoms relaxed, at 0 K", "program": "dft", "known_error": "In our tests of r²SCAN on semiconductors and insulators without moments, the bulk modulus was typically 6% from the measured one (167 crystals), and the shear modulus 4%, mostly too high (57)."}, "notes": ["The constants are the independent ones, in Voigt's notation.", "The first three moduli are a polycrystal's, as Hill's means of Reuss's and Voigt's bounds, and they give the sound speeds and the Debye temperature. The hydrostatic bulk modulus is a single crystal's, in the limit of zero pressure. The minimum conductivity is Cahill's estimate of what vibrations alone would carry in the same solid fully disordered, at high temperature, and isn't the crystal's.", "An elastically stable crystal can still have unstable vibrations.", "The values leave out spin–orbit coupling.", "The remaining notes are on the crystal's structure and ground state.", "The gap in r²SCAN is typically 20 to 30% too narrow, by our tests."], "structure": {"cell": {"a": 12.575}, "sites": [["Ca", "24c", 0.125, 0, 0.25], ["Zn", "24d", 0.375, 0, 0.25], ["Te", "16a", 0, 0, 0], ["O", "96h", 0.0268, 0.0499, 0.6429]], "relaxed_in": "r²SCAN", "starting_structure": "a measured one from the Crystallography Open Database"}, "values": {"bulk_modulus_GPa": 120, "shear_modulus_GPa": 62.1, "young_modulus_GPa": 159, "poisson_ratio": 0.28, "elastically_stable": true, "elastic_constants_GPa": {"C11": 206, "C12": 77.6, "C44": 60.6}, "density_g_per_cm3": 5.1, "hydrostatic_bulk_modulus_GPa": 120, "bulk_modulus_bounds_GPa": [120, 120], "shear_modulus_bounds_GPa": [62.1, 62.1], "universal_anisotropy_index": 0.0, "bulk_over_shear_modulus": 1.94, "young_moduli_along_x_y_z_GPa": [164, 164, 164], "linear_compressibilities_along_x_y_z_per_TPa": [2.77, 2.77, 2.77], "longitudinal_sound_speed_km_per_s": 6.31, "transverse_sound_speed_km_per_s": 3.49, "mean_sound_speed_km_per_s": 3.89, "debye_temperature_K": 500, "minimum_lattice_thermal_conductivity_W_per_m_K": 1.4}, "ground_state": {"method": "r²SCAN", "program": "dft", "energy_above_hull_meV_per_atom": 0, "magnetic_order": "none"}, "run_times": {"this_property": ["r²SCAN relaxation in a fixed cell for the elastic constants, 3 runs (80 atoms, 3×3×3 k-mesh): from 19 s (1 step) to 52 s (5 steps) on 16 vCPUs (AMD EPYC), summing to 2.0 min."]}}